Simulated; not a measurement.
{"formula": "Ba3Fe2WO9", "space_group": "P6_3mc", "property": "surface energy and band edges", "of": {"face": "(1 0 -1 2)", "terminations": ["2 O, with Fe at 0.14 Å beneath it as cut", "O, with Ba at 0.16 Å beneath it as cut"]}, "method": {"name": "r²SCAN+U (U = 2.5 eV on Fe and 3 eV on W) on a slab, with HSE06 for the band edges that are marked so", "program": "dft", "known_error": "We haven't tested such a face's values against measurement."}, "notes": ["The slab was started in the crystal's magnetic order, and no other was tried at the face.", "The moments are sizes, for each element's outermost atoms, however deep those lie. Each is within a sphere whose radius is about 0.4 of its atom's shortest bond, so a change in that bond at the face changes the value by that alone.", "The cut breaks 23.9 Ba–O (2.85 to 3.09 Å), 7.0 Fe–O (1.91 to 2.18 Å) and 1.0 W–O (1.95 Å) bonds per nm², for the two new faces together.", "The slab's two sides differ, so its energy and stress are their means, and any pair of numbers is in the order of the terminations.", "With a U, the d or f electrons at a face may have several states, and no other was sought.", "The slab is bare and stoichiometric. A learned potential (PET-OMat) chose its cut and starting positions, from which r²SCAN+U relaxed it, with its middle held. A reconstruction may have been missed.", "The values leave out spin–orbit coupling.", "The remaining notes are on the crystal's structure and ground state.", "In our tests on oxides, the gap in r²SCAN with a U missed measured ones by 0.5 eV on average, and was about as often too wide as too narrow.", "r²SCAN+U can choose the wrong magnetic order, or give one to a crystal that really has none."], "caution": "Some of these results are doubtful; see the notes after them.", "structure": {"cell": {"a": 5.778, "c": 14.167}, "sites": [["Ba", "2a", 0, 0, 0], ["Ba", "2b", "1/3", "2/3", 0.147], ["Ba", "2b", "1/3", "2/3", 0.8361], ["Fe", "2a", 0, 0, 0.2389], ["Fe", "2b", "1/3", "2/3", 0.6036], ["W", "2b", "1/3", "2/3", 0.4048], ["O", "6c", 0.1652, 0.8348, 0.6677], ["O", "6c", 0.1724, 0.8276, 0.3333], ["O", "6c", 0.484, 0.516, 0.4922]], "relaxed_in": "r²SCAN+U (U = 2.5 eV on Fe and 3 eV on W)", "starting_structure": "a calculated one from the Materials Project", "slab": {"atoms": 150, "thickness_A": 20.4, "surface_cell": {"a": 5.78, "b": 17.34, "gamma": 90.0}}}, "values": {"mean_surface_energy_J_per_m2": 1.04, "ionisation_energy_eV": null, "electron_affinity_eV": null, "mean_tensile_surface_stress_averaged_over_directions_N_per_m": 0.9, "outer_atoms_move_out_from_slab_middle_A": [{"O": -0.09}, {"O": 0.22}], "moment_within_spheres_of_topmost_atoms_μB": [{"Fe": 3.46}, {"Fe": 3.65}], "their_moment_within_spheres_in_the_crystal_μB": [{"Fe": 3.8}, {"Fe": 3.8}]}, "ground_state": {"method": "r²SCAN+U", "program": "dft", "energy_above_hull_meV_per_atom": 0, "magnetic_order": "antiferromagnetic"}, "notes_on_the_results": {"notes": ["Once relaxed, the slab seems to have an electric field inside, which tilts its levels from one face to the other. So its levels are unreliable, and aren't given as values.", "The slab has a gap of at most 0.8 eV. That may be because its faces have states of their own or charge passes between them, but also because its d or f electrons have filled other orbitals than in the crystal, so all its values are doubtful."]}, "run_times": {"this_property": ["The learned potential PET-OMat, first guess at the structure, which DFT may not use (30 atoms): 8 s on 4 vCPUs (Intel Xeon).", "The learned potential PET-OMat, screening and relaxations of candidate slabs, 5 runs: from 1.7 min (at most 96 atoms, 1 face) to 11 min (at most 200 atoms, 9 faces) on 16 vCPUs, summing to 21 min.", "r²SCAN+U relaxation in a fixed cell (90 atoms, 6 k-points, spin-polarised, cell with vacuum, 7 steps): 10 s on one H100 GPU.", "r²SCAN+U relaxation in a fixed cell (90 atoms, 9 k-points, spin-polarised, cell with vacuum, 9 steps): 8.3 min on 16 vCPUs (AMD EPYC).", "r²SCAN+U single point, 2 runs (90 atoms, spin-polarised, cell with vacuum): 2.2 min (8 k-points) and 3.2 min (10 k-points) on 16 vCPUs (Intel Xeon).", "r²SCAN+U single point, 3 runs (30 atoms, spin-polarised): from 1.9 min (40 k-points) to 4.2 min (80 k-points) on 4 vCPUs (Intel Xeon 6975P-C), summing to 8.4 min.", "r²SCAN+U relaxation in a fixed cell, 4 runs (spin-polarised, cell with vacuum): from 2.6 min (90 atoms, 3 k-points, 7 steps) to 17 min (150 atoms, 8 k-points, 8 steps) on 16 vCPUs, summing to 31 min.", "r²SCAN+U single point, 21 runs (spin-polarised): from 37 s (60 atoms, 16 k-points) to 19 min (150 atoms, 8 k-points, cell with vacuum) on 16 vCPUs, summing to 1.8 h.", "r²SCAN+U single point (30 atoms, 32 k-points, spin-polarised): 32 s on 4 vCPUs (Intel Xeon).", "r²SCAN+U single point, 5 runs (spin-polarised, cell with vacuum): from 18 min to 39 min (both of those: 150 atoms, 40 k-points) on 32 vCPUs, summing to 2.3 h.", "r²SCAN+U single point with band energies, 3 runs (bands at 18 k-points, spin-polarised, cell with vacuum): from 7.4 min (120 atoms, 8 k-points) to 15 min (150 atoms, 10 k-points) on 16 vCPUs (AMD EPYC), summing to 35 min.", "r²SCAN+U single point with band energies (30 atoms, 32 k-points, bands at 1 k-point, spin-polarised): 33 s on 4 vCPUs (Intel Xeon).", "HSE06 single point, 4 runs (spin-polarised): from 82 s (30 atoms, 32 k-points) to 22 min (90 atoms, 9 k-points, cell with vacuum) on 16 vCPUs (AMD EPYC), summing to 37 min.", "Together these used 140 vCPU-hours and 10 s of an H100.", "These runs were for 7 cuts of its faces together."]}}